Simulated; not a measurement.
{"material": "amorphous SiO₂/largely crystalline HfO₂ with an oxide layer of 75% Ti and 25% Hg", "family": "dipole layers between amorphous silica and largely crystalline hafnia", "design": {"dopant": "Ti", "codopant": "Hg", "share": 25}, "added_cations_1e14_per_cm2": {"Hg": 1.81, "Ti": 5.44}, "method": "Learned potentials made this structure. NEP89 quenched the two films, and PET-MAD relaxed them, and then, with every mass set to 25 u, melted the middle of the stack at 5000 K, held it at 3200 K for 4.5 ps, cooled it to 1400 K in 9 ps and then to 100 K, and relaxed it. r²SCAN at 500 eV (PAW, Γ point, dipole correction) then relaxed it for up to 12 steps, towards 0.12 eV/Å. Atoms tagged 0 stayed where the potentials put them, and those tagged 2 moved as one body. The undoped stacks' and crystalline oxides' values were calculated beforehand in the DFT code, with the same PAW files. A threshold shift is the vacuum step of a blank, which is the same stack with a layer of HfO₂, less this stack's.", "check_against_measurements": "This method missed its check: for six elements, differences between mean shifts were 0.32 V off, where 0.25 was allowed and predicting no change gives 0.44. That supports a large change's direction, and not its size. The other quantities are unchecked. No measured shift was compared for Hg. Measured with Ti alone, in other stacks: about +0.25 V for 1 nm of its oxide (Maeng et al., Applied Physics Letters 96, 082905, 2010).", "limits": "There is no silicon channel, gate metal or fixed charge, and the layer was put at the interface by hand. The potentials have no explicit long-range electrostatics. PET-MAD's energies favour large dipoles more than r²SCAN's do, so it probably exaggerates differences between layers. The slab's free faces can set its gap. The melt's height is fixed by an assumed volume for each oxide, which the added thickness mostly repeats.", "note": "This is one small glass. Its step scatters from glass to glass by 0.6 to 1.2 V, depending on the layer, so only the mean of many is a prediction. A state's shares are as the DFT code divides it among the atoms, and another division would give other shares.", "zero_of_the_shifts": "The blank only adds HfO₂ to HfO₂, which should shift nothing, yet its vacuum step lies 0.26 ± 0.05 V from that of the stack with no layer, for an unknown cause. So the zero of these shifts is unsure by about that much, and those from the blank were mostly more negative than the measured ones.", "threshold_shift_of_all_cells_V": {"mean": -0.39, "standard_error": 0.068, "cells": 112, "mean_from_the_stack_with_no_layer": -0.12}, "r2SCAN": {"vacuum_step_hafnia_less_silica_eV": -0.956, "slab_gap_eV": 2.521, "highest_filled_state_shares": {"O": 0.95, "Si": 0.0, "Hf": 0.05, "Ti": 0.0, "Hg": 0.0}, "lowest_empty_state_shares": {"O": 0.22, "Si": 0.0, "Hf": 0.03, "Ti": 0.65, "Hg": 0.09}, "threshold_shift_V": -0.099, "largest_force_left_eV_per_angstrom": 0.207, "dopants": {"Hg": {"effective_coordination_number": 2.06, "oxygen_bond_angstrom": 2.015, "share_of_its_oxygens_on_Si": 0.25, "share_of_its_oxygens_on_Hf": 0.25}, "Ti": {"effective_coordination_number": 4.15, "oxygen_bond_angstrom": 1.856, "share_of_its_oxygens_on_Si": 0.27, "share_of_its_oxygens_on_Hf": 0.5}}, "Si_O_Si_bridges": 44, "oxygens_on_one_Si": 8, "O_O_bonds": 0}, "structure_from_the_learned_potentials": {"cell_angstrom": [10.5, 10.5, 29.0], "elements": "O Si O O O Si Si Si Si O O Si O O Si O O Si O O O Si O O O O O Si Si Si O O O O O Si O Si O Si O O O Si Si O O O Si Si O O Si O Si O O O O O O Si O O Si O O O O O O Si Hf O O Hf O Hf O Hf O O Hf O Hf O O O O O Hf Hf Hf O O Hf O O O Hf O Hf O Hf O O O O Hf Hf Hf Hf O Hf O O O Hf O O O O O Hf O Hf O O O O Hf O O O O Hf O O O O O Hf O O O Ti Hg O Hg Ti Ti O O O O O Ti O Ti Ti O O O O O O", "tags": "0001011010000111101011011110001101000101110000011001111010000110010101112222112111222211111122212211222211112211122221122121221111122111212222111111111111111111111111", "positions_angstrom": [[9.705, 2.914, 5.272], [5.353, 4.503, 6.682], [2.316, 9.972, 5.796], [7.4, 3.691, 10.935], [0.91, 6.389, 7.612], [9.603, 6.841, 11.581], [4.543, 1.794, 11.458], [0.956, 6.766, 6.013], [2.063, 7.31, 11.649], [6.154, 0.969, 7.878], [7.594, 1.298, 5.71], [10.492, 2.656, 8.422], [0.578, 3.699, 7.326], [7.409, 9.224, 9.581], [3.935, 3.66, 9.172], [1.719, 7.188, 10.07], [1.893, 10.226, 10.311], [9.18, 1.547, 6.048], [5.097, 0.57, 10.432], [6.654, 5.392, 6.303], [0.989, 10.487, 12.947], [2.214, 10.291, 11.885], [1.204, 1.643, 8.8], [9.867, 10.42, 9.967], [8.519, 9.179, 14.7], [5.583, 2.157, 12.636], [9.237, 5.391, 10.936], [7.882, 5.614, 7.308], [3.874, 9.891, 6.333], [2.011, 6.292, 8.798], [0.572, 7.019, 12.249], [7.037, 6.48, 10.242], [5.508, 2.968, 6.165], [3.14, 6.219, 12.087], [10.183, 0.298, 5.698], [0.75, 9.684, 6.262], [4.953, 0.424, 5.63], [7.882, 7.675, 9.476], [9.308, 1.839, 7.647], [3.899, 5.764, 13.442], [7.796, 1.246, 10.391], [4.204, 3.254, 10.77], [0.666, 5.363, 5.19], [6.073, 1.426, 6.312], [3.725, 6.947, 6.495], [9.153, 5.271, 6.464], [5.13, 4.514, 8.303], [2.578, 4.704, 9.164], [8.607, 2.562, 10.857], [10.303, 4.247, 6.005], [4.221, 5.457, 6.038], [9.751, 3.079, 9.799], [0.791, 0.114, 9.22], [8.215, 9.763, 12.05], [7.808, 5.026, 10.132], [3.804, 10.355, 7.897], [2.193, 2.021, 15.892], [2.442, 7.147, 5.559], [4.506, 8.368, 6.258], [0.769, 9.697, 7.895], [0.193, 8.203, 5.796], [7.95, 8.718, 13.256], [6.375, 8.386, 13.536], [7.91, 7.113, 7.959], [4.909, 0.551, 8.847], [2.698, 8.729, 12.131], [7.689, 4.542, 8.53], [4.031, 2.138, 8.612], [3.37, 6.848, 8.091], [3.287, 0.984, 12.142], [9.326, 7.778, 10.259], [8.351, 10.238, 10.504], [0.886, 6.508, 23.372], [0.878, 2.506, 21.804], [0.886, 5.031, 21.988], [4.384, 1.254, 23.384], [9.73, 8.829, 20.128], [5.983, 10.05, 18.33], [2.636, 5.357, 23.804], [2.647, 9.675, 18.123], [9.328, 2.336, 12.276], [0.086, 6.732, 15.577], [6.134, 3.917, 22.278], [6.136, 0.106, 23.81], [0.882, 1.251, 23.384], [7.882, 10.284, 21.99], [6.074, 9.481, 16.144], [4.088, 7.034, 14.477], [2.576, 8.929, 20.003], [0.849, 5.918, 18.23], [6.31, 5.011, 18.374], [4.422, 2.302, 19.589], [7.884, 6.507, 23.375], [4.381, 7.755, 21.796], [0.884, 10.286, 21.982], [2.663, 4.821, 18.609], [2.633, 2.548, 23.758], [7.879, 2.507, 21.798], [4.077, 3.393, 17.84], [7.978, 7.573, 19.664], [6.137, 7.797, 23.752], [7.883, 1.256, 23.382], [4.385, 10.282, 21.995], [2.634, 3.915, 22.282], [9.366, 3.661, 20.18], [2.824, 3.519, 20.115], [9.259, 0.966, 19.492], [6.296, 6.353, 19.882], [6.134, 9.169, 22.28], [9.633, 9.172, 22.268], [9.817, 10.032, 18.365], [3.373, 3.608, 15.767], [8.042, 6.105, 18.107], [4.385, 6.502, 23.379], [2.628, 7.8, 23.749], [9.626, 2.551, 23.76], [7.88, 7.757, 21.789], [0.834, 7.361, 19.808], [2.649, 6.353, 19.972], [9.635, 5.362, 23.802], [4.383, 5.031, 21.989], [10.164, 2.743, 15.276], [9.634, 7.802, 23.739], [4.481, 7.387, 19.722], [4.381, 2.503, 21.799], [2.633, 9.168, 22.274], [6.127, 8.861, 20.079], [2.546, 5.365, 16.545], [9.625, 6.297, 20.007], [6.129, 1.101, 19.797], [9.587, 4.717, 18.599], [9.635, 0.107, 23.8], [6.134, 5.356, 23.803], [4.451, 5.838, 18.33], [0.785, 8.39, 18.044], [7.832, 2.242, 19.627], [2.63, 0.105, 23.803], [3.041, 4.55, 14.075], [7.884, 5.034, 21.987], [0.886, 7.756, 21.786], [6.131, 2.548, 23.753], [9.632, 3.919, 22.283], [7.876, 3.602, 18.069], [4.439, 8.559, 18.089], [5.266, 3.372, 15.273], [6.054, 3.61, 13.676], [8.538, 6.634, 15.578], [4.047, 0.608, 18.456], [1.561, 9.577, 14.63], [1.434, 6.922, 16.616], [5.613, 7.918, 15.11], [2.387, 8.621, 16.221], [1.162, 0.53, 17.982], [6.518, 6.548, 15.866], [8.62, 7.286, 12.801], [9.585, 0.422, 16.529], [7.777, 0.119, 15.884], [6.004, 3.686, 19.932], [8.896, 2.574, 14.034], [0.571, 1.975, 16.702], [7.144, 0.944, 17.432], [7.824, 4.019, 14.001], [5.364, 5.157, 13.06], [7.658, 1.346, 14.6], [0.579, 3.409, 17.82], [7.978, 8.994, 18.175]]}, "structure_after_r2SCAN": {"cell_angstrom": [10.5, 10.5, 29.0], "elements": "O Si O O O Si Si Si Si O O Si O O Si O O Si O O O Si O O O O O Si Si Si O O O O O Si O Si O Si O O O Si Si O O O Si Si O O Si O Si O O O O O O Si O O Si O O O O O O Si Hf O O Hf O Hf O Hf O O Hf O Hf O O O O O Hf Hf Hf O O Hf O O O Hf O Hf O Hf O O O O Hf Hf Hf Hf O Hf O O O Hf O O O O O Hf O Hf O O O O Hf O O O O Hf O O O O O Hf O O O Ti Hg O Hg Ti Ti O O O O O Ti O Ti Ti O O O O O O", "tags": "0001011010000111101011011110001101000101110000011001111010000110010101112222112111222211111122212211222211112211122221122121221111122111212222111111111111111111111111", "positions_angstrom": [[9.705, 2.914, 5.272], [5.353, 4.503, 6.682], [2.316, 9.972, 5.796], [7.432, 3.702, 10.944], [0.91, 6.389, 7.612], [9.615, 6.831, 11.509], [4.506, 1.784, 11.488], [0.956, 6.766, 6.013], [2.059, 7.239, 11.62], [6.154, 0.969, 7.878], [7.594, 1.298, 5.71], [10.492, 2.656, 8.422], [0.578, 3.699, 7.326], [7.397, 9.223, 9.544], [3.937, 3.655, 9.171], [1.683, 7.186, 10.053], [1.89, 10.183, 10.296], [9.18, 1.547, 6.048], [5.087, 0.582, 10.441], [6.654, 5.392, 6.303], [0.992, 10.308, 12.915], [2.232, 10.199, 11.866], [1.204, 1.643, 8.8], [9.857, 10.432, 9.963], [8.261, 8.909, 14.585], [5.477, 2.167, 12.742], [9.307, 5.385, 10.836], [7.882, 5.614, 7.308], [3.874, 9.891, 6.333], [2.011, 6.292, 8.798], [0.553, 7.057, 12.24], [7.06, 6.472, 10.241], [5.508, 2.968, 6.165], [3.015, 6.006, 11.984], [10.183, 0.298, 5.698], [0.75, 9.684, 6.262], [4.953, 0.424, 5.63], [7.878, 7.677, 9.463], [9.308, 1.839, 7.647], [3.909, 5.522, 13.246], [7.767, 1.237, 10.382], [4.191, 3.236, 10.776], [0.666, 5.363, 5.19], [6.073, 1.426, 6.312], [3.725, 6.947, 6.495], [9.153, 5.271, 6.464], [5.13, 4.514, 8.303], [2.584, 4.702, 9.158], [8.596, 2.54, 10.858], [10.303, 4.247, 6.005], [4.221, 5.457, 6.038], [9.754, 3.048, 9.811], [0.787, 0.11, 9.22], [8.17, 9.702, 12.002], [7.836, 5.022, 10.119], [3.804, 10.355, 7.897], [2.008, 1.518, 15.594], [2.442, 7.147, 5.559], [4.506, 8.368, 6.258], [0.769, 9.697, 7.895], [0.193, 8.203, 5.796], [7.769, 8.566, 13.087], [6.176, 8.264, 13.215], [7.91, 7.113, 7.959], [4.909, 0.551, 8.847], [2.777, 8.634, 12.069], [7.689, 4.542, 8.53], [4.034, 2.134, 8.611], [3.37, 6.848, 8.091], [3.258, 0.932, 12.146], [9.338, 7.794, 10.214], [8.333, 10.233, 10.474], [0.574, 5.68, 23.047], [0.566, 1.678, 21.478], [0.574, 4.204, 21.663], [4.072, 0.426, 23.059], [9.429, 8.057, 19.805], [5.708, 9.352, 18.136], [2.324, 4.53, 23.479], [2.398, 8.948, 17.873], [9.264, 2.248, 12.294], [-0.1, 6.174, 15.187], [5.822, 3.09, 21.953], [5.824, -0.722, 23.485], [0.571, 0.423, 23.058], [7.57, 9.457, 21.664], [5.78, 9.187, 15.931], [3.895, 6.754, 14.314], [2.254, 8.156, 19.704], [0.517, 5.242, 17.845], [5.986, 4.187, 17.862], [4.138, 1.556, 19.32], [7.573, 5.679, 23.049], [4.069, 6.927, 21.471], [0.572, 9.458, 21.657], [2.283, 4.03, 18.319], [2.321, 1.72, 23.433], [7.568, 1.68, 21.473], [3.721, 2.615, 17.54], [7.649, 6.793, 19.297], [5.825, 6.969, 23.426], [7.572, 0.428, 23.057], [4.073, 9.454, 21.67], [2.322, 3.088, 21.957], [9.037, 2.907, 19.838], [2.539, 2.767, 19.823], [9.013, 0.217, 19.341], [6.0, 5.552, 19.44], [5.822, 8.341, 21.954], [9.321, 8.344, 21.943], [9.548, 9.366, 18.134], [3.267, 3.106, 15.541], [7.726, 5.362, 17.674], [4.073, 5.674, 23.054], [2.316, 6.972, 23.424], [9.315, 1.724, 23.435], [7.568, 6.929, 21.464], [0.514, 6.621, 19.476], [2.316, 5.583, 19.628], [9.323, 4.535, 23.477], [4.072, 4.203, 21.664], [9.944, 2.392, 15.281], [9.323, 6.975, 23.414], [4.199, 6.559, 19.373], [4.069, 1.676, 21.474], [2.321, 8.34, 21.949], [5.844, 8.049, 19.768], [2.227, 4.656, 16.187], [9.293, 5.536, 19.642], [5.815, 0.314, 19.626], [9.27, 3.98, 18.271], [9.324, -0.72, 23.475], [5.823, 4.528, 23.477], [4.109, 5.05, 17.977], [0.492, 7.719, 17.738], [7.529, 1.471, 19.28], [2.318, -0.722, 23.478], [3.382, 4.075, 13.787], [7.572, 4.207, 21.662], [0.575, 6.929, 21.46], [5.819, 1.721, 23.428], [9.32, 3.092, 21.958], [7.639, 2.86, 17.705], [4.177, 7.833, 17.797], [5.323, 3.536, 15.6], [5.904, 3.632, 13.808], [8.384, 6.264, 15.324], [3.781, -0.123, 18.189], [1.432, 9.142, 14.478], [1.165, 6.29, 16.322], [5.434, 7.707, 14.804], [2.113, 7.984, 15.966], [0.941, -0.146, 17.696], [6.386, 6.394, 15.473], [8.532, 7.18, 12.664], [9.341, -0.016, 16.385], [7.551, -0.214, 15.75], [5.716, 2.896, 19.51], [8.7, 2.336, 14.037], [0.457, 1.376, 16.532], [6.952, 0.362, 17.427], [7.693, 3.849, 14.075], [5.467, 5.16, 12.917], [7.437, 1.116, 14.565], [0.495, 2.738, 17.735], [7.707, 8.318, 17.875]]}, "run_times": ["melt and quench of 2 cells with the learned potential PET-MAD, 64 runs (166 atoms): 3,304 to 5,383 s each on 4 vCPUs (AMD EPYC, Intel Xeon).", "r²SCAN relaxation, 123 runs (166 atoms): 114 to 1,283 s each on 16 vCPUs (AMD EPYC, Intel Xeon).", "HSE06 single point, 4 runs (166 atoms): 434 to 530 s each on 16 vCPUs (AMD EPYC)."]}